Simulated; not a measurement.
{"title": "On α-AlF₃(11-20), AlCl(CH₃)₂ hands one Cl to one Al atom, and leaves with one of the surface's halogen atoms", "sort": "barrier of a ligand exchange", "process": "A model of a step in thermal atomic layer etching. Materials and reagents are varied systematically, so this pair needn't be a known or workable etch.", "equation": "F* + AlCl(CH₃)₂ → Cl* + AlF(CH₃)₂", "notation": "A star marks what is bound to the surface. Each gas is the one written molecule, though some would condense or form dimers, as those of Al and Ga do strongly.", "surface": "α-AlF₃(11-20). The reacting atom is one of the top Al atoms, chosen for its low coordination. It starts with 5 F as neighbours, of which 1 F is terminal. Only paths that hand the ligand to that atom were searched.", "series": [{"series": "On fluorides and fluorinated surfaces, AlCl(CH₃)₂ hands one Cl to a metal atom, and leaves with one of the surface's halogen atoms", "what_changes": "the surface", "here": "α-AlF₃(11-20)"}, {"series": "On surfaces of AlF₃, AlCl(CH₃)₂ hands one Cl to a metal atom, and leaves with one of the surface's halogen atoms", "what_changes": "the face or the site", "here": "α-AlF₃(11-20)"}, {"series": "On α-AlF₃(11-20), a reagent hands one Cl to one Al atom, and leaves with one of the surface's halogen atoms", "what_changes": "the reagent", "here": "AlCl(CH₃)₂"}, {"series": "On α-AlF₃(11-20), a compound of Al hands one Cl to one Al atom, and leaves with one of the surface's halogen atoms", "what_changes": "the ligands that stay", "here": "AlCl(CH₃)₂"}, {"series": "On α-AlF₃(11-20), Al(CH₃)₂L hands one L to one Al atom, and leaves with one of the surface's halogen atoms", "what_changes": "the ligand L", "here": "Cl"}], "method": {"slab": "The slab was cut from the crystal, at r²SCAN+rVV10's lattice, as a stoichiometric and nonpolar one whose ending the learned potential PET-MAD chose. Both its sides were relaxed in r²SCAN+rVV10 before its lowest atoms were held. For this record DFT relaxed all but the 20 held atoms of the slab's 128 (Al₃₂F₉₆), in a periodic cell of 11.85 by 12.49 Å at 69° (1.39 nm²) that is 27.5 Å high.", "dft": "Plane-wave PAW DFT, with a cutoff of 570 eV (around which the plane waves fade out), the Γ point alone, Gaussian smearing of 0.02 eV and a dipole correction. Each gas is one molecule in a box, at the same cutoff. Structures were converged on r²SCAN+rVV10's own forces, to 0.03 eV/Å unless a doubt says otherwise, by our optimiser, in which a learned potential only chooses the next point. Each energy is then a single point with a search for lower electronic states, magnetic ones included. The values in HSE06-D3(BJ), rev-vdW-DF2, RPBE and ωB97M-V are such single points on r²SCAN+rVV10's structures, and not those methods' own minima or saddles. RPBE has no dispersion term, so can put a state that dispersion binds, as it does a large adsorbed molecule, far too high.", "search": "Paths were searched with the potential PET-MAD (PET-MAD-S 1.6, learned from r²SCAN without spin), with D3(BJ) added. From 15 choices of reacting atoms it relaxed 224 poses with the bonds half made, tried to climb from 44 of them to saddles, and drove the bonds from 20 other starts, and found 25 paths, repeats included. The choices were of these sorts: Al goes to a terminal F of the same Al atom; Al goes to a terminal F that isn't bonded to that Al atom; Al goes to a bridging F of the same Al atom; Al goes to a bridging F that isn't bonded to that Al atom. 3 of the lowest paths were then tried in DFT. The record gives one that runs downhill from the gas if there is one, and otherwise the lowest, preferring those without side reactions. Each saddle has a negative curvature in DFT, and was followed down on both sides. A lower path, or another reaction altogether, may exist. Any barrier between the gas and the path's start wasn't searched for in DFT. Where a path's products lie above its saddle, it was ranked mostly by their energy in the potential. The potential also searched for deeper bound states, from about 30 starts in which the ligand had already passed. DFT relaxed the adsorbed complex from a given start, which came from this gas's other exchange on this surface.", "zero_point_terms": "They are harmonic, from the vibrations of 16 atoms at and around the reacting bonds, with all the others held.", "warnings": "The optimiser's points go through the program's interface for dynamics, which can warn of a trajectory's energy whenever the search jumps to an unrelated structure. A real change of electronic state at a given structure shows against its single point, and is then listed as a doubt."}, "known_errors": ["This sort missed our check against the temperatures at which chlorosilanes begin to exchange Cl for F on fluoride powders, which tests only an order. Over 14 cases, the path's highest point over the free reagent in r²SCAN+rVV10 put 16 of 22 like pairs (73%) in the measured order, where the mark was 75% and chance gives 50%. No other reagent or sort of surface was tested. Si(CH₃)₄, which doesn't react, lay above SiCl₄ on 5 of the 5 fluorides that have both values, where the mark was 5 of 6. No single step's measured barrier was found.", "A search with twice the effort and another seed led DFT to a highest saddle or a product over 0.1 eV lower in 8 of 28 repeated cases (by up to 1.19 eV), and to another sort of outcome in 3. On bare oxides alone, it found a lower one in 4 of 7. A finer k-mesh changed 14 cases' energies by 0.003 eV on average (0.4% of their mean size), and by at most 0.01.", "Molecules and crystals passed our check of the changes between like cases, against measured or tabulated enthalpies, which include the vibrations that these energies lack. r²SCAN+rVV10's mean errors, with their shares of the enthalpies' mean size, were 0.17 eV (5%) for 19 sublimations of halides, 0.10 eV (9%) for 13 gaseous dimers and adducts, 0.31 eV (33%) for 9 gas reactions that each exchange two to four F for Cl (half of it from InF₃ alone) and 0.33 eV (35%) for 4 reactions that form gaseous acetylacetonates. In the first two groups its values mostly lie above the enthalpies. On r²SCAN+rVV10's structures the four shares were 4, 8, 50 and 52% in HSE06-D3(BJ); 11, 10, 39 and 46% in rev-vdW-DF2; 43, 42, 41 and 53% in RPBE; 4, 5, 35 and 24% in ωB97M-V.", "Energies are electronic ones, extrapolated to no smearing, with no zero-point, thermal or entropy terms and no spin–orbit coupling. They hold for this slab and coverage, and the slab's size wasn't varied for this case."], "doubts": ["Some of these results are doubtful; see the notes after them."], "reacting_bonds": {"site_and_mechanism": "Al goes to a terminal F of the same Al atom", "bonds_to_form": ["Cl130–Al32", "Al129–F117"], "bonds_to_break": ["Al129–Cl130"], "bonds_free_to_break_or_stay": ["F117–Al32"]}, "outcome": "One saddle was found on the path. This path's largest rise is from the adsorbed complex to the products apart. Off this path, a larger rise is the leaving molecule's desorption (with any later settling of the surface), after the exchange, from the most strongly bound state that a separate search found.", "values": [{"quantity": "barrier", "definition": "The energy of the saddle less that of the adsorbed complex. The path itself starts 0.43 eV above the latter, and no barrier between those two was calculated.", "eV": {"r²SCAN+rVV10": 0.56, "HSE06-D3(BJ)": 0.52, "rev-vdW-DF2": 0.48, "RPBE": 0.41, "ωB97M-V": 0.49}, "agreement": "The slab's 4 methods with dispersion span 0.08 eV, or 14% of r²SCAN+rVV10's value.", "zero_point_term_to_add_eV": {"r²SCAN+rVV10": -0.03}}, {"quantity": "saddle's energy from the gas", "definition": "The energy of the saddle less that of the reactants apart. It's negative where the saddle lies below the gas's level.", "eV": {"r²SCAN+rVV10": -1.84, "HSE06-D3(BJ)": -1.74, "rev-vdW-DF2": -1.52, "RPBE": -0.53, "ωB97M-V": -1.8}, "agreement": "The slab's 4 methods with dispersion agree on the sign, and span 0.32 eV, or 17% of r²SCAN+rVV10's value. RPBE, without dispersion, has the same sign as r²SCAN+rVV10.", "zero_point_term_to_add_eV": {"r²SCAN+rVV10": 0.05}}, {"quantity": "reverse barrier", "definition": "The energy of the saddle less that of the path's end.", "eV": {"r²SCAN+rVV10": 0.23, "HSE06-D3(BJ)": 0.22, "rev-vdW-DF2": 0.22, "RPBE": 0.28, "ωB97M-V": 0.21}, "agreement": "The slab's 4 methods with dispersion span 0.02 eV, or 9% of r²SCAN+rVV10's value.", "zero_point_term_to_add_eV": {"r²SCAN+rVV10": -0.01}}, {"quantity": "largest rise", "definition": "Each method's own largest rise from one state to a later one, between the reactants and the products, among the path's states that it calculated. In r²SCAN+rVV10 it's from the adsorbed complex to the products apart.", "eV": {"r²SCAN+rVV10": 2.45, "HSE06-D3(BJ)": 2.29, "rev-vdW-DF2": 2.04, "RPBE": 1.1, "ωB97M-V": 2.31}, "agreement": "The slab's 4 methods with dispersion span 0.41 eV, or 17% of r²SCAN+rVV10's value.", "zero_point_term_to_add_eV": {"r²SCAN+rVV10": -0.09}}, {"quantity": "adsorption energy", "definition": "The energy of the adsorbed complex less that of the reactants apart. It's negative where the gas binds. That state is a chemically bound adduct, with Al129–F117 formed. Only places near the reacting sites were searched.", "eV": {"r²SCAN+rVV10": -2.4, "HSE06-D3(BJ)": -2.26, "rev-vdW-DF2": -2.0, "RPBE": -0.94, "ωB97M-V": -2.29}, "agreement": "The slab's 4 methods with dispersion agree on the sign, and span 0.40 eV, or 17% of r²SCAN+rVV10's value. RPBE, without dispersion, has the same sign as r²SCAN+rVV10.", "zero_point_term_to_add_eV": {"r²SCAN+rVV10": 0.08}}, {"quantity": "reaction energy", "definition": "The energy of the products apart less that of the reactants apart. It's negative where the step releases energy. The surface after was relaxed from this path's end, and may not be in its lowest form.", "eV": {"r²SCAN+rVV10": 0.05, "HSE06-D3(BJ)": 0.04, "rev-vdW-DF2": 0.04, "RPBE": 0.16, "ωB97M-V": 0.02}, "agreement": "The slab's 4 methods with dispersion agree on the sign, and span 0.03 eV. RPBE, without dispersion, has the same sign as r²SCAN+rVV10.", "zero_point_term_to_add_eV": {"r²SCAN+rVV10": -0.01}}, {"quantity": "reaction energy before anything leaves", "definition": "The energy of the path's end less that of the reactants apart.", "eV": {"r²SCAN+rVV10": -2.07, "HSE06-D3(BJ)": -1.96, "rev-vdW-DF2": -1.74, "RPBE": -0.81, "ωB97M-V": -2.01}, "agreement": "The slab's 4 methods with dispersion agree on the sign, and span 0.33 eV, or 16% of r²SCAN+rVV10's value. RPBE, without dispersion, has the same sign as r²SCAN+rVV10.", "zero_point_term_to_add_eV": {"r²SCAN+rVV10": 0.06}}, {"quantity": "desorption energy of what leaves", "definition": "The energy of the products apart less that of the path's end. It includes the surface's relaxation afterwards, and no barrier to it was searched for.", "eV": {"r²SCAN+rVV10": 2.12, "HSE06-D3(BJ)": 2.0, "rev-vdW-DF2": 1.78, "RPBE": 0.98, "ωB97M-V": 2.03}, "agreement": "The slab's 4 methods with dispersion agree on the sign, and span 0.34 eV, or 16% of r²SCAN+rVV10's value. RPBE, without dispersion, has the same sign as r²SCAN+rVV10.", "zero_point_term_to_add_eV": {"r²SCAN+rVV10": -0.07}}, {"quantity": "energy of the deepest bound state that a separate search found", "definition": "From the reactants apart. The potential proposed it, and DFT relaxed it. The way into it wasn't calculated. In it the exchange is done, and the molecule that is to leave is still adsorbed. It has the bonds Al32–F117 1.85, Al32–Cl130 2.17, F117–Al129 1.79, F120–Al129 1.86, Al129–C131 1.92 and Al129–C135 1.98 Å.", "eV": {"r²SCAN+rVV10": -2.51, "HSE06-D3(BJ)": -2.31, "rev-vdW-DF2": -2.06, "RPBE": -0.87, "ωB97M-V": -2.44}, "agreement": "The slab's 4 methods with dispersion agree on the sign, and span 0.45 eV, or 18% of r²SCAN+rVV10's value. RPBE, without dispersion, has the same sign as r²SCAN+rVV10."}, {"quantity": "rise from that state", "definition": "The energy of the leaving gas and the surface after the step, less that state's. It is the leaving molecule's desorption (with any later settling of the surface), after the exchange, from the most strongly bound state that a separate search found. It matters only if the molecule reaches that state. The other values count from the path's own states.", "eV": {"r²SCAN+rVV10": 2.56, "HSE06-D3(BJ)": 2.34, "rev-vdW-DF2": 2.1, "RPBE": 1.04, "ωB97M-V": 2.46}, "agreement": "The slab's 4 methods with dispersion span 0.46 eV, or 18% of r²SCAN+rVV10's value."}], "rate_constants": {"about": "log₁₀ of rates in s⁻¹ over one saddle at one site, by harmonic transition-state theory. Each takes its method's energies, and r²SCAN+rVV10's quantum vibrations of the atoms that the zero-point terms cover, with those under 50 cm⁻¹ raised to that. The spread is that of the methods with dispersion. It isn't the whole error, since tunnelling, other paths, anharmonic motion and the other atoms' entropy are left out. None is given where a barrier is too low for the theory, or from a molecule that the method binds by under 3kT. They haven't been checked against measurements, and aren't rates of growth or etching.", "tables": [{"of": "From the adsorbed complex over the saddle. The molecule can desorb instead, so this doesn't rank gases by how readily they react. The products lie above this saddle, so the whole step can be far slower.", "rates": [{"celsius": 150, "log10_per_second": {"r²SCAN+rVV10": 6.8, "HSE06-D3(BJ)": 7.3, "rev-vdW-DF2": 7.6, "RPBE": 8.5, "ωB97M-V": 7.6}, "spread_in_decades": 0.8}, {"celsius": 250, "log10_per_second": {"r²SCAN+rVV10": 8.0, "HSE06-D3(BJ)": 8.4, "rev-vdW-DF2": 8.7, "RPBE": 9.5, "ωB97M-V": 8.7}, "spread_in_decades": 0.7}, {"celsius": 350, "log10_per_second": {"r²SCAN+rVV10": 8.9, "HSE06-D3(BJ)": 9.2, "rev-vdW-DF2": 9.5, "RPBE": 10.1, "ωB97M-V": 9.5}, "spread_in_decades": 0.6}]}, {"of": "Backwards from the path's end over the saddle. The molecule can desorb instead, so this doesn't rank gases by how readily they react.", "rates": [{"celsius": 150, "log10_per_second": {"r²SCAN+rVV10": 9.6, "HSE06-D3(BJ)": 9.7, "rev-vdW-DF2": 9.7, "RPBE": 9.0, "ωB97M-V": 9.8}, "spread_in_decades": 0.2}, {"celsius": 250, "log10_per_second": {"r²SCAN+rVV10": 10.1, "HSE06-D3(BJ)": 10.2, "rev-vdW-DF2": 10.2, "RPBE": 9.6, "ωB97M-V": 10.3}, "spread_in_decades": 0.2}, {"celsius": 350, "log10_per_second": {"r²SCAN+rVV10": 10.5, "HSE06-D3(BJ)": 10.5, "rev-vdW-DF2": 10.5, "RPBE": 10.0, "ωB97M-V": 10.6}, "spread_in_decades": 0.1}]}]}, "notes": ["The potential also found a route to the products apart with no saddle, whose top it puts at +0.0 eV, so the gas may be able to leave without crossing this one.", "The bond Al129–F117 is already made at the path's start, so the reagent is chemically bound there, and any barrier to that bond's forming is unknown."], "states": {"about": "All of these are r²SCAN+rVV10's, unless a key names another method. An atom's number is its place in the cell, and a bonded neighbour is any atom within about 1.3 times the sum of the covalent radii, which at a saddle can be a mere contact. Energies count from the surface before the step, with any arriving gas far away. An imaginary wavenumber is from DFT's curvature along a direction that the optimiser's model gave, so its size is a lower limit. A slab's gap and edges are those of the whole thin slab at its k-points, surface states and underside included, so they aren't the material's own. Where a molecule has no bound empty level, its LUMO is a state of its box. The dipole is the whole cell's, and is positive where its positive end is on top.", "in_order": [{"state": "the surface before the step", "is": "a minimum", "lengths_Å": {"F117–Al32": 1.64}, "bonded_neighbours_Å": {"Al32": "F117 1.64, F90 1.76, F87 1.79, F86 1.81, F102 1.83", "F117": "Al32 1.64"}, "bader_charges_e": {"Al32": 2.65, "F117": -0.86}, "gap_eV": {"r²SCAN+rVV10": 7.12, "HSE06-D3(BJ)": 8.54}, "band_edges_from_the_vacuum_eV": {"r²SCAN+rVV10": {"highest_filled": -10.54, "lowest_empty": -3.43}, "HSE06-D3(BJ)": {"highest_filled": -11.74, "lowest_empty": -3.2}}, "dipole_e_Å": 0.0}, {"state": "the arriving gas", "is": "a molecule of AlC₂H₆Cl", "lengths_Å": {"Al129–Cl130": 2.11}, "bonded_neighbours_Å": {"Al129": "C135 1.94, C131 1.94, Cl130 2.11", "Cl130": "Al129 2.11"}, "bader_charges_e": {"Al129": 2.36, "Cl130": -0.85}, "homo_lumo_gap_eV": {"r²SCAN+rVV10": 5.82, "HSE06-D3(BJ)": 6.49}}, {"state": "the adsorbed complex", "is": "a minimum off the path, the lowest that was found with the gas whole, which may lie at another site", "energy_eV": -2.4, "lengths_Å": {"Al129–Cl130": 2.2, "Al129–F117": 1.78, "Cl130–Al24": 2.4}, "bonded_neighbours_Å": {"Al24": "F120 1.68, F110 1.81, F108 1.82, F102 1.85, F101 1.86, Cl130 2.40", "F117": "Al129 1.78, Al32 1.86", "Al129": "F117 1.78, C131 1.91, C135 2.03, Cl130 2.20", "Cl130": "Al129 2.20, Al24 2.40"}, "bader_charges_e": {"Al24": 2.64, "F117": -0.92, "Al129": 2.45, "Cl130": -0.82, "sum over the atoms from the gas": 0.14}, "gap_eV": {"r²SCAN+rVV10": 5.91, "HSE06-D3(BJ)": 6.82}, "dipole_e_Å": 0.9, "other_bonds_since_the_reactants": "Al24–Cl130 and Al32–C135 formed"}, {"state": "the path's start", "is": "a minimum", "energy_eV": -1.97, "lengths_Å": {"Cl130–Al32": 2.27, "Al129–F117": 1.86, "Al129–Cl130": 2.36, "F117–Al32": 1.8}}, {"state": "the saddle", "is": "a saddle", "energy_eV": -1.84, "lengths_Å": {"Cl130–Al32": 2.2, "Al129–F117": 1.83, "Al129–Cl130": 2.62, "F117–Al32": 1.81}, "angles_deg": {"Al129–Cl130–Al32": 79, "F117–Al32–Cl130": 87, "Cl130–Al129–F117": 75, "Al32–F117–Al129": 115}, "imaginary_wavenumber_per_cm": 84, "bonded_neighbours_Å": {"Al32": "F117 1.81, F86 1.82, F102 1.83, F87 1.84, F90 1.86, Cl130 2.20", "F117": "Al32 1.81, Al129 1.83", "Al129": "F117 1.83, C131 1.92, C135 1.94, Cl130 2.62", "Cl130": "Al32 2.20, Al129 2.62"}, "bader_charges_e": {"Al32": 2.63, "F117": -0.92, "Al129": 2.42, "Cl130": -0.81}, "gap_eV": {"r²SCAN+rVV10": 4.07, "HSE06-D3(BJ)": 4.94}, "dipole_e_Å": 0.29}, {"state": "the path's end", "is": "a minimum", "energy_eV": -2.07, "lengths_Å": {"Cl130–Al32": 2.15, "Al129–F117": 1.81, "Al129–Cl130": 3.89, "F117–Al32": 1.81}, "bonded_neighbours_Å": {"Al32": "F117 1.81, F86 1.84, F87 1.84, F102 1.85, F90 1.91, Cl130 2.15", "F117": "Al32 1.81, Al129 1.81", "Al129": "F117 1.81, F119 1.90, C131 1.92, C135 1.94", "Cl130": "Al32 2.15"}, "bader_charges_e": {"Al32": 2.63, "F117": -0.92, "Al129": 2.46, "Cl130": -0.81}, "gap_eV": {"r²SCAN+rVV10": 3.93, "HSE06-D3(BJ)": 4.79}, "dipole_e_Å": 0.28, "other_bonds_since_the_reactants": "F119–Al129 formed"}, {"state": "the surface after the step", "is": "a minimum", "lengths_Å": {"Cl130–Al32": 2.1}, "bonded_neighbours_Å": {"Al32": "F90 1.76, F87 1.80, F86 1.81, F102 1.83, Cl130 2.10", "Cl130": "Al32 2.10"}, "bader_charges_e": {"Al32": 2.61, "Cl130": -0.8}, "gap_eV": {"r²SCAN+rVV10": 5.77, "HSE06-D3(BJ)": 6.7}, "band_edges_from_the_vacuum_eV": {"r²SCAN+rVV10": {"highest_filled": -9.14, "lowest_empty": -3.37}, "HSE06-D3(BJ)": {"highest_filled": -9.84, "lowest_empty": -3.14}}, "dipole_e_Å": 0.04}, {"state": "the leaving gas", "is": "a molecule of AlC₂H₆F", "lengths_Å": {"Al129–F117": 1.66}, "bonded_neighbours_Å": {"F117": "Al129 1.66", "Al129": "F117 1.66, C131 1.94, C135 1.94"}, "bader_charges_e": {"F117": -0.89, "Al129": 2.41}, "homo_lumo_gap_eV": {"r²SCAN+rVV10": 6.15, "HSE06-D3(BJ)": 6.69}}]}, "structures": {"about": "Positions in Å of the reacting groups and the atoms that hold them, with the vacuum along +z. The minima and saddles are r²SCAN+rVV10's. The slab is periodic in its plane, so two bonded atoms may be printed a cell apart.", "the path's start": "Al32 2.16 5.81 14.52; F86 1.27 7.37 14.82; F87 0.75 5.21 13.54; F90 2.78 6.62 13.00; F102 3.08 4.33 14.00; F117 3.57 6.40 15.47; F119 6.93 8.64 15.86; Al129 3.14 6.37 17.28; Cl130 1.38 5.02 16.49; C131 4.46 5.37 18.26; H132 5.43 5.88 18.21; H133 4.20 5.29 19.32; H134 4.60 4.36 17.87; C135 2.43 8.14 17.66; H136 2.66 8.46 18.68; H137 2.85 8.90 17.00; H138 1.34 8.19 17.55", "the saddle": "Al32 2.20 5.82 14.51; F86 1.33 7.39 14.78; F87 0.76 5.20 13.56; F90 2.73 6.61 12.91; F102 3.07 4.30 13.97; F117 3.78 6.44 15.17; F119 5.71 8.07 16.01; Al129 3.78 6.78 16.96; Cl130 1.70 5.24 16.57; C131 4.89 5.62 18.02; H132 5.86 6.08 18.23; H133 4.40 5.41 18.97; H134 5.07 4.66 17.53; C135 2.91 8.48 17.28; H136 3.45 9.08 18.01; H137 2.85 9.10 16.38; H138 1.89 8.36 17.66", "the path's end": "Al32 2.13 5.76 14.57; F86 1.28 7.37 14.86; F87 0.76 5.30 13.43; F90 2.77 6.63 13.00; F102 3.10 4.33 13.93; F117 3.63 6.37 15.38; F119 5.61 8.02 15.99; Al129 4.19 7.16 16.91; Cl130 1.21 4.75 16.23; C131 4.94 5.89 18.15; H132 5.45 6.39 18.98; H133 4.15 5.28 18.57; H134 5.65 5.21 17.67; C135 2.91 8.57 17.25; H136 3.21 9.22 18.08; H137 2.74 9.23 16.40; H138 1.94 8.14 17.53", "the deeper bound state": "Al32 2.19 5.77 14.55; F86 1.20 7.23 14.93; F87 0.78 5.23 13.49; F90 2.78 6.65 13.04; F102 3.05 4.24 13.87; F117 1.42 4.61 15.78; F120 3.50 3.05 16.00; Al129 1.86 3.23 16.84; Cl130 3.89 6.25 15.81; C131 2.03 3.81 18.66; H132 2.49 3.04 19.29; H133 2.65 4.71 18.74; H134 1.06 4.04 19.10; C135 1.13 1.52 16.16; H136 1.90 0.75 16.15; H137 0.26 1.22 16.74; H138 0.85 1.83 15.16"}, "notes_on_the_results": {"doubts": ["The path's start lies 0.43 eV above the adsorbed complex. No path up to it was converged, so a higher saddle may lie there.", "In the adsorbed complex the gas's Cl is on a neighbouring Al. In r²SCAN+rVV10 0.43 eV of the barrier, or 77%, is its rearrangement from there to the path's start."]}, "run_times": ["search for a molecule's low forms with the learned potential OrbMol-v2, 2 runs (10 atoms): 18 to 21 s each on 8 vCPUs (AMD EPYC).", "search for the step's paths with the learned potential PET-MAD and D3(BJ) (138 atoms): 5,155 s on 16 vCPUs (Intel Xeon).", "r²SCAN+rVV10 relaxation, with the learned potential PET-MAD choosing the steps, 15 runs (128 to 138 atoms): 46 to 288 s each on 16 vCPUs (AMD EPYC, AMD EPYC 9755, Intel Xeon).", "r²SCAN+rVV10 single point, with a search for lower electronic states, 18 runs (128 to 138 atoms): 57 to 232 s each on 16 vCPUs (AMD EPYC, AMD EPYC 9755, Intel Xeon, Intel Xeon 6975P-C).", "r²SCAN+rVV10 relaxation of a molecule in the DFT code, with the learned potential PET-MAD choosing the steps, 3 runs (10 atoms): 19 to 74 s each on 8 vCPUs (AMD EPYC, Intel Xeon).", "r²SCAN+rVV10 single point of a molecule in the DFT code, with a search for lower electronic states, 5 runs (10 atoms): 26 to 58 s each on 8 vCPUs (AMD EPYC, AMD EPYC 9755).", "r²SCAN+rVV10 search for saddles and their ends in the DFT code, with the learned potential PET-MAD choosing the steps (138 atoms): 1,032 s on 16 vCPUs (Intel Xeon).", "rev-vdW-DF2 single point of a molecule in the DFT code, with a search for lower electronic states, 4 runs (10 atoms): 18 to 37 s each on 8 vCPUs (AMD EPYC, AMD EPYC 9755).", "RPBE single point of a molecule in the DFT code, with a search for lower electronic states, 4 runs (10 atoms): 11 to 16 s each on 8 vCPUs (AMD EPYC).", "HSE06-D3(BJ) single point of a molecule in the DFT code, with a search for lower electronic states, 4 runs (10 atoms): 29 to 37 s each on 8 vCPUs (AMD EPYC).", "ωB97M-V single point of a molecule in the DFT code, with a search for lower electronic states, 2 runs (10 atoms): 50 to 71 s each on 8 vCPUs (AMD EPYC).", "rev-vdW-DF2 single point, with a search for lower electronic states, 5 runs (128 to 138 atoms): 40 to 190 s each on 16 vCPUs (AMD EPYC, AMD EPYC 9755, Intel Xeon, Intel Xeon 6975P-C).", "RPBE single point, with a search for lower electronic states, 5 runs (128 to 138 atoms): 21 to 78 s each on 16 vCPUs (AMD EPYC, Intel Xeon, Intel Xeon 6975P-C).", "HSE06-D3(BJ) single point, with a search for lower electronic states (128 atoms): 358 s on 16 vCPUs (AMD EPYC).", "ωB97M-V single point, with a search for lower electronic states (128 atoms): 562 s on 16 vCPUs (AMD EPYC).", "rev-vdW-DF2 single points on 4 structures in the DFT code, with a search for lower electronic states (138 atoms): 243 s on 16 vCPUs (Intel Xeon).", "RPBE single points on 4 structures in the DFT code, with a search for lower electronic states (138 atoms): 267 s on 16 vCPUs (Intel Xeon).", "HSE06-D3(BJ) single points on 4 structures in the DFT code, with a search for lower electronic states (138 atoms): 1,533 s on 16 vCPUs (Intel Xeon).", "ωB97M-V single points on 4 structures in the DFT code, with a search for lower electronic states (138 atoms): 2,677 s on 16 vCPUs (AMD EPYC).", "r²SCAN+rVV10 force constants by finite differences in the DFT code, 6 runs (128 to 138 atoms): 521 to 1,917 s each on 16 vCPUs (AMD EPYC 9755, Intel Xeon).", "r²SCAN+rVV10 force constants by finite differences in the DFT code, 2 runs (10 atoms): 241 to 438 s each on 8 vCPUs (AMD EPYC, AMD EPYC 9755).", "search for bound states with the learned potential PET-MAD and D3(BJ), 2 runs (138 atoms): 306 to 418 s each on 16 vCPUs (AMD EPYC, Intel Xeon).", "HSE06-D3(BJ) single point, with a search for lower electronic states, 2 runs (138 atoms): 18 to 19 s each on one H100.", "ωB97M-V single point, with a search for lower electronic states, 2 runs (138 atoms): 33 to 42 s each on one H100.", "HSE06-D3(BJ) single point, with a search for lower electronic states, 2 runs (128 atoms): 11 to 12 s each on one H200.", "ωB97M-V single point, with a search for lower electronic states, 2 runs (128 atoms): 24 to 25 s each on one H200.", "search for low forms with the learned potential PET-MAD and D3(BJ) (128 atoms): 925 s on 16 vCPUs (AMD EPYC).", "r²SCAN+rVV10 relaxation of a molecule in the DFT code, with the learned potential OrbMol-v2 choosing the steps, 2 runs (10 atoms): 19 to 28 s each on 16 vCPUs (AMD EPYC).", "a run of the DFT code that needed more memory, 2 runs (10 atoms): 33 to 49 s each on 8 vCPUs (AMD EPYC).", "ωB97M-V single point of a molecule in the DFT code, with a search for lower electronic states, 2 runs (10 atoms): 17 to 19 s each on one H200."]}